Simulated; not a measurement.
{"material": "LaScO₃/PbZrO₃ on BaSnO₃(001)", "family": "junctions of perovskite oxides", "design": {"substrate": "BaSnO3", "face": "001", "first": "LaScO3", "second": "PbZrO3"}, "junction": "LaScO₃/PbZrO₃ on BaSnO₃(001)", "structure": "perovskite", "substrate": "BaSnO₃", "face": "(001)", "method": {"program": "dft", "version": "0.2.0 for most permittivities and relaxations of superlattices", "settings": "PAW at 520 eV. Each layer is relaxed in r²SCAN as a strained bulk crystal. Its band edges are those of a dielectric-dependent hybrid, which is PBE0 with its share of exact exchange set once to the inverse of the layer's electronic permittivity in r²SCAN. r²SCAN adds the shifts from a finer k-mesh and from spin–orbit coupling. The potentials at the atoms of an r²SCAN superlattice line up the two layers, whose middles are held while the interfaces relax, and the barriers are the mean of its two interfaces'."}, "check_against_measurements": {"summary": "The barrier for holes was compared with five measured junctions (Schafranek et al., 2011; Treske et al., 2015; Baniecki et al., 2017; Kim et al., 2019; Hoffmann et al., 2026), which are too few for a verdict. Two of the five are photoemission values that their authors think 0.3 and 0.4 eV too small, and two more junctions were left out since laboratories disagree. Its mean error was 0.58 eV in a value, more than the measured values' mean size of 0.34 eV, and 0.43 eV in a change between two junctions, which beats predicting no change (0.73 eV) only through one of the five. Two barriers calculated as 1.1 eV were measured as 0.16 and 0.30 eV, and one calculated as −0.54 eV as 0.15 eV. HSE06, which hadn't been chosen beforehand, did better on the same five, with 0.37 eV in a value and 0.16 eV in a change. The barrier for electrons did worse than predicting no change, with a mean error of 1.2 eV on six junctions, whose values were derived from valence offsets and gaps, or from tunnelling fits that their authors call underestimates (Kim et al., 2017 and 2019; Cho et al., 2021). Alloys and the gaps are unchecked.", "properties": {"barrier for holes": {"bar": "missed, with too few cases, an error in a change of 0.43 eV, against a bar of 0.35 and 0.73 for predicting no change, and an error in a value of 0.58 eV, against a bar of 0.17", "least_change_taken_as_resolved": "0.75 eV"}}, "failed": {"barrier for electrons": "an error in a change of 0.83 eV, against a bar of 0.13 and 0.27 for predicting no change"}}, "warnings": "An alloy is one small ordered cell, the interfaces are undoped, and the atoms don't vibrate. Whether a layer could be grown, or would relax its strain, separate or take another structure, is untested. Each bulk layer keeps a centre of inversion, so a ferroelectric is calculated unpolarised. The superlattice's free planes can polarise. In five junctions with a titanate, barring their moves in the plane changed the r²SCAN line-up by up to 0.05 eV. Relaxed in the DFT code's r²SCAN, eleven alloys' lattice constants lay from 0.1% below to 0.8% above the interpolated ones, so an alloy's strains can be out by that much. Two B cations in equal amounts are in rock-salt order, whose gap may be far from a random alloy's. The layers share an AO plane at one interface and a BO₂ plane at the other, and the barriers are the mean of the two. Those planes leave no charge even where the cations' valences differ, so any electron gas is left out.", "definitions": "The barrier for electrons is the second layer's conduction edge less the first's, and that for holes is the first's valence edge less the second's. Of the four methods, the last is the result, and the only one that the check against measurements speaks of. The substrate only sets the lattice in the plane. Strain is positive under tension, against a lattice that in an alloy is interpolated linearly between calculated ones.", "barriers_from_the_first_layer_into_the_second_eV": {"r²SCAN": {"electrons": -0.832, "holes": -0.347}, "HSE06": {"electrons": -1.331, "holes": -0.591}, "dielectric-dependent hybrid": {"electrons": -1.422, "holes": -0.777}, "that hybrid with spin–orbit coupling": {"electrons": -1.769, "holes": -0.754}}, "calculated_alignment": "straddling (type I)", "layers": [{"material": "LaScO₃", "is_an_ordered_model_of_an_alloy": false, "strains_along_the_cell_vectors_in_the_plane_percent": [1.9, 1.9], "principal_strains_in_the_plane_percent": [1.9, 1.9], "strain_along_the_growth_percent": -1.56, "mean_bonds_A": {"Sc–O": 2.123}, "mean_B_O_B_angles_degrees": {"in the plane": 149.8, "across the plane": 145.2}, "electronic_permittivity_r2scan": 4.63, "share_of_exact_exchange": 0.216, "orbitals_of_the_edges_r2scan": {"valence": {"O 2p": 0.976, "La 5p": 0.006, "La 5d": 0.01}, "conduction": {"O 2p": 0.02, "Sc 3d": 0.629, "La 5d": 0.094, "La 4f": 0.256}}, "gap_eV": {"r²SCAN": 4.322, "HSE06": 5.653, "dielectric-dependent hybrid": 6.05, "that hybrid with spin–orbit coupling": 6.044}, "structure_before_relaxing_A": {"symbols": ["O", "O", "O", "O", "O", "O", "O", "O", "O", "O", "O", "O", "Sc", "Sc", "Sc", "Sc", "La", "La", "La", "La"], "cell": [[5.842, 0.0, 0.0], [0.0, 5.842, 0.0], [0.0, 0.0, 8.015902]], "positions": [[1.31445, 1.60655, -0.200415], [4.23545, 1.31445, 0.200415], [1.60655, 4.52755, -0.200415], [4.52755, 4.23545, 0.200415], [0.292075, 0.0, 2.003976], [2.628925, 2.921, 2.003976], [1.31445, 1.60655, 4.208366], [4.23545, 1.31445, 3.807537], [1.60655, 4.52755, 4.208366], [4.52755, 4.23545, 3.807537], [-0.292075, 0.0, 6.011927], [3.213075, 2.921, 6.011927], [0.0, 0.0, 0.0], [2.921, 2.921, 0.0], [0.0, 0.0, 4.007951], [2.921, 2.921, 4.007951], [2.921, 0.0, 2.003976], [0.0, 2.921, 2.003976], [2.921, 0.0, 6.011927], [0.0, 2.921, 6.011927]]}, "structure_after_relaxing_A": {"symbols": ["O", "O", "O", "O", "O", "O", "O", "O", "O", "O", "O", "O", "Sc", "Sc", "Sc", "Sc", "La", "La", "La", "La"], "cell": [[5.842, 0.0, 0.0], [0.0, 5.842, 0.0], [0.0, 0.0, 7.980594]], "positions": [[1.202658, 1.730012, 7.565285], [4.123658, 1.190988, 0.415309], [1.718342, 4.651012, 7.565285], [4.639342, 4.111988, 0.415309], [0.591593, 0.203109, 1.995149], [2.329407, 3.124109, 1.995149], [1.202658, 1.730012, 4.405606], [4.123658, 1.190988, 3.574988], [1.718342, 4.651012, 4.405606], [4.639342, 4.111988, 3.574988], [5.250407, -0.203109, 5.985446], [3.512593, 2.717891, 5.985446], [0.0, -0.0, 0.0], [2.921, 2.921, 0.0], [0.0, -0.0, 3.990297], [2.921, 2.921, 3.990297], [2.967353, -0.247521, 1.995149], [-0.046353, 2.673479, 1.995149], [2.874647, 0.247521, 5.985446], [0.046353, 3.168521, 5.985446]]}}, {"material": "PbZrO₃", "is_an_ordered_model_of_an_alloy": false, "strains_along_the_cell_vectors_in_the_plane_percent": [-0.07, -0.07], "principal_strains_in_the_plane_percent": [-0.07, -0.07], "strain_along_the_growth_percent": -0.04, "mean_bonds_A": {"Zr–O": 2.107}, "mean_B_O_B_angles_degrees": {"in the plane": 157.2, "across the plane": 157.5}, "electronic_permittivity_r2scan": 5.93, "share_of_exact_exchange": 0.169, "orbitals_of_the_edges_r2scan": {"valence": {"O 2p": 0.764, "Pb 6s": 0.227, "Pb 6p": 0.005}, "conduction": {"O 2s": 0.128, "O 2p": 0.054, "Zr 4s": 0.01, "Zr 5s": 0.012, "Zr 4d": 0.199, "Pb 6p": 0.596}}, "gap_eV": {"r²SCAN": 3.143, "HSE06": 3.731, "dielectric-dependent hybrid": 3.851, "that hybrid with spin–orbit coupling": 3.521}, "structure_before_relaxing_A": {"symbols": ["O", "O", "O", "O", "O", "O", "O", "O", "O", "O", "O", "O", "Zr", "Zr", "Zr", "Zr", "Pb", "Pb", "Pb", "Pb"], "cell": [[5.842, 0.0, 0.0], [0.0, 5.842, 0.0], [0.0, 0.0, 8.270396]], "positions": [[1.31445, 1.60655, -0.206772], [4.23545, 1.31445, 0.206772], [1.60655, 4.52755, -0.206772], [4.52755, 4.23545, 0.206772], [0.292083, 0.0, 2.067599], [2.628917, 2.921, 2.067599], [1.31445, 1.60655, 4.34197], [4.23545, 1.31445, 3.928426], [1.60655, 4.52755, 4.34197], [4.52755, 4.23545, 3.928426], [-0.292083, 0.0, 6.202797], [3.213083, 2.921, 6.202797], [0.0, 0.0, 0.0], [2.921, 2.921, 0.0], [0.0, 0.0, 4.135198], [2.921, 2.921, 4.135198], [2.921, 0.0, 2.067599], [0.0, 2.921, 2.067599], [2.921, 0.0, 6.202797], [0.0, 2.921, 6.202797]]}, "structure_after_relaxing_A": {"symbols": ["O", "O", "O", "O", "O", "O", "O", "O", "O", "O", "O", "O", "Zr", "Zr", "Zr", "Zr", "Pb", "Pb", "Pb", "Pb"], "cell": [[5.842, 0.0, 0.0], [0.0, 5.842, 0.0], [0.0, 0.0, 8.26385]], "positions": [[1.262907, 1.655976, 7.954546], [4.183907, 1.265024, 0.309303], [1.658093, 4.576976, 7.954546], [4.579093, 4.186024, 0.309303], [0.408016, 0.047808, 2.065962], [2.512984, 2.968808, 2.065962], [1.262907, 1.655976, 4.441228], [4.183907, 1.265024, 3.822622], [1.658093, 4.576976, 4.441228], [4.579093, 4.186024, 3.822622], [5.433984, -0.047808, 6.197887], [3.329016, 2.873192, 6.197887], [0.0, -0.0, -0.0], [2.921, 2.921, -0.0], [0.0, -0.0, 4.131925], [2.921, 2.921, 4.131925], [2.961303, -0.076119, 2.065962], [-0.040303, 2.844881, 2.065962], [2.880697, 0.076119, 6.197887], [0.040303, 2.997119, 6.197887]]}}], "superlattice": {"thicknesses_A": {"LaScO₃": 21.9, "PbZrO₃": 26.9}, "atoms_held": [1, 3, 6, 8, 11, 14, 17, 20, 23, 26, 29, 31, 34, 36, 39, 42, 45, 48, 51, 53, 56, 59, 63, 66, 70, 73, 76, 79, 82, 85, 89, 92, 95, 98, 102, 105, 108, 111, 115, 118], "structure_before_relaxing_A": {"symbols": ["O", "O", "O", "O", "O", "O", "O", "O", "O", "O", "O", "O", "O", "O", "O", "O", "O", "O", "O", "O", "O", "O", "O", "O", "O", "O", "O", "O", "O", "O", "O", "O", "O", "Sc", "Sc", "Sc", "Sc", "Sc", "Sc", "Sc", "Sc", "Sc", "Sc", "Sc", "La", "La", "La", "La", "La", "La", "La", "La", "La", "La", "La", "O", "O", "O", "O", "O", "O", "O", "O", "O", "O", "O", "O", "O", "O", "O", "O", "O", "O", "O", "O", "O", "O", "O", "O", "O", "O", "O", "O", "O", "O", "O", "O", "O", "O", "O", "O", "O", "O", "O", "Zr", "Zr", "Zr", "Zr", "Zr", "Zr", "Zr", "Zr", "Zr", "Zr", "Zr", "Zr", "Zr", "Pb", "Pb", "Pb", "Pb", "Pb", "Pb", "Pb", "Pb", "Pb", "Pb", "Pb", "Pb", "Pb"], "cell": [[5.842, 0.0, 0.0], [0.0, 5.842, 0.0], [0.0, 0.0, 48.804146]], "positions": [[1.202658, 1.730012, 48.388837], [1.202658, 1.730012, 7.565285], [1.202658, 1.730012, 15.545879], [4.123658, 1.190988, 8.395903], [4.123658, 1.190988, 16.376497], [1.718342, 4.651012, 48.388837], [1.718342, 4.651012, 7.565285], [1.718342, 4.651012, 15.545879], [4.639342, 4.111988, 8.395903], [4.639342, 4.111988, 16.376497], [0.591593, 0.203109, 1.995149], [0.591593, 0.203109, 9.975743], [0.591593, 0.203109, 17.956337], [2.329407, 3.124109, 1.995149], [2.329407, 3.124109, 9.975743], [2.329407, 3.124109, 17.956337], [1.202658, 1.730012, 4.405606], [1.202658, 1.730012, 12.3862], [1.202658, 1.730012, 20.366794], [4.123658, 1.190988, 3.574988], [4.123658, 1.190988, 11.555582], [4.123658, 1.190988, 19.536176], [1.718342, 4.651012, 4.405606], [1.718342, 4.651012, 12.3862], [1.718342, 4.651012, 20.366794], [4.639342, 4.111988, 3.574988], [4.639342, 4.111988, 11.555582], [4.639342, 4.111988, 19.536176], [5.250407, 5.638891, 5.985446], [5.250407, 5.638891, 13.96604], [3.512593, 2.717891, 5.985446], [3.512593, 2.717891, 13.96604], [3.512593, 2.717891, 21.946634], [0.0, -0.0, -0.0], [0.0, -0.0, 7.980594], [0.0, -0.0, 15.961188], [2.921, 2.921, 7.980594], [2.921, 2.921, 15.961188], [0.0, -0.0, 3.990297], [0.0, -0.0, 11.970891], [0.0, -0.0, 19.951485], [2.921, 2.921, 3.990297], [2.921, 2.921, 11.970891], [2.921, 2.921, 19.951485], [2.967353, 5.594479, 1.995149], [2.967353, 5.594479, 9.975743], [2.967353, 5.594479, 17.956337], [5.795647, 2.673479, 1.995149], [5.795647, 2.673479, 9.975743], [5.795647, 2.673479, 17.956337], [2.874647, 0.247521, 5.985446], [2.874647, 0.247521, 13.96604], [0.046353, 3.168521, 5.985446], [0.046353, 3.168521, 13.96604], [0.046353, 3.168521, 21.946634], [1.262907, 1.655976, 23.703292], [1.262907, 1.655976, 31.967142], [1.262907, 1.655976, 40.230992], [4.183907, 1.265024, 24.321899], [4.183907, 1.265024, 32.585749], [4.183907, 1.265024, 40.849599], [4.183907, 1.265024, 0.309303], [1.658093, 4.576976, 23.703292], [1.658093, 4.576976, 31.967142], [1.658093, 4.576976, 40.230992], [4.579093, 4.186024, 24.321899], [4.579093, 4.186024, 32.585749], [4.579093, 4.186024, 40.849599], [4.579093, 4.186024, 0.309303], [0.408016, 0.047808, 26.078558], [0.408016, 0.047808, 34.342408], [0.408016, 0.047808, 42.606258], [2.512984, 2.968808, 26.078558], [2.512984, 2.968808, 34.342408], [2.512984, 2.968808, 42.606258], [1.262907, 1.655976, 28.453824], [1.262907, 1.655976, 36.717674], [1.262907, 1.655976, 44.981524], [4.183907, 1.265024, 27.835218], [4.183907, 1.265024, 36.099068], [4.183907, 1.265024, 44.362918], [1.658093, 4.576976, 28.453824], [1.658093, 4.576976, 36.717674], [1.658093, 4.576976, 44.981524], [4.579093, 4.186024, 27.835218], [4.579093, 4.186024, 36.099068], [4.579093, 4.186024, 44.362918], [5.433984, 5.794192, 21.946633], [5.433984, 5.794192, 30.210483], [5.433984, 5.794192, 38.474333], [5.433984, 5.794192, 46.738183], [3.329016, 2.873192, 30.210483], [3.329016, 2.873192, 38.474333], [3.329016, 2.873192, 46.738183], [-0.0, -0.0, 24.012596], [-0.0, -0.0, 32.276446], [-0.0, -0.0, 40.540296], [2.921, 2.921, 24.012596], [2.921, 2.921, 32.276446], [2.921, 2.921, 40.540296], [2.921, 2.921, 0.0], [-0.0, -0.0, 28.144521], [-0.0, -0.0, 36.408371], [-0.0, -0.0, 44.672221], [2.921, 2.921, 28.144521], [2.921, 2.921, 36.408371], [2.921, 2.921, 44.672221], [2.961303, 5.765881, 26.078558], [2.961303, 5.765881, 34.342408], [2.961303, 5.765881, 42.606258], [5.801697, 2.844881, 26.078558], [5.801697, 2.844881, 34.342408], [5.801697, 2.844881, 42.606258], [2.880697, 0.076119, 21.946633], [2.880697, 0.076119, 30.210483], [2.880697, 0.076119, 38.474333], [2.880697, 0.076119, 46.738183], [0.040303, 2.997119, 30.210483], [0.040303, 2.997119, 38.474333], [0.040303, 2.997119, 46.738183]]}, "structure_after_relaxing_A": {"symbols": ["O", "O", "O", "O", "O", "O", "O", "O", "O", "O", "O", "O", "O", "O", "O", "O", "O", "O", "O", "O", "O", "O", "O", "O", "O", "O", "O", "O", "O", "O", "O", "O", "O", "Sc", "Sc", "Sc", "Sc", "Sc", "Sc", "Sc", "Sc", "Sc", "Sc", "Sc", "La", "La", "La", "La", "La", "La", "La", "La", "La", "La", "La", "O", "O", "O", "O", "O", "O", "O", "O", "O", "O", "O", "O", "O", "O", "O", "O", "O", "O", "O", "O", "O", "O", "O", "O", "O", "O", "O", "O", "O", "O", "O", "O", "O", "O", "O", "O", "O", "O", "O", "Zr", "Zr", "Zr", "Zr", "Zr", "Zr", "Zr", "Zr", "Zr", "Zr", "Zr", "Zr", "Zr", "Pb", "Pb", "Pb", "Pb", "Pb", "Pb", "Pb", "Pb", "Pb", "Pb", "Pb", "Pb", "Pb"], "cell": [[5.842, 0.0, 0.0], [0.0, 5.842, 0.0], [0.0, 0.0, 48.804146]], "positions": [[1.168866, 1.783471, 48.570185], [1.202658, 1.730012, 7.565285], [1.197212, 1.733412, 15.541846], [4.123658, 1.190988, 8.395903], [4.112943, 1.181991, 16.367032], [1.746654, 4.6722, 48.573547], [1.718342, 4.651012, 7.565285], [1.718163, 4.6521, 15.549985], [4.639342, 4.111988, 8.395903], [4.634399, 4.115647, 16.379923], [0.562493, 0.191881, 2.00541], [0.591593, 0.203109, 9.975743], [0.586787, 0.20132, 17.951234], [2.362175, 3.100563, 1.998844], [2.329407, 3.124109, 9.975743], [2.346226, 3.115625, 17.952971], [1.198554, 1.737821, 4.400292], [1.202658, 1.730012, 12.3862], [1.112059, 1.800401, 20.287266], [4.118623, 1.191964, 3.588404], [4.123658, 1.190988, 11.555582], [4.136671, 1.226398, 19.506728], [1.728647, 4.657062, 4.390206], [1.718342, 4.651012, 12.3862], [1.652136, 4.598347, 20.290612], [4.638957, 4.108163, 3.595214], [4.639342, 4.111988, 11.555582], [4.616392, 4.133439, 19.569601], [5.252081, 5.637641, 5.989125], [5.250407, 5.638891, 13.96604], [3.51185, 2.716712, 5.990805], [3.512593, 2.717891, 13.96604], [3.456993, 2.959604, 21.989752], [0.013644, -0.011832, -0.023027], [0.0, 0.0, 7.980594], [-0.004843, 0.005875, 15.96075], [2.921, 2.921, 7.980594], [2.922251, 2.914877, 15.960404], [-0.006857, 0.001115, 3.990649], [0.0, 0.0, 11.970891], [-0.010887, 0.025545, 19.935299], [2.931546, 2.921251, 4.009954], [2.921, 2.921, 11.970891], [2.898965, 2.867969, 19.947827], [2.948242, 5.596861, 2.007249], [2.967353, 5.594479, 9.975743], [2.962706, 5.576457, 17.954362], [5.798604, 2.674557, 1.998551], [5.795647, 2.673479, 9.975743], [5.798974, 2.690727, 17.967916], [2.876769, 0.244796, 5.989178], [2.874647, 0.247521, 13.96604], [0.046495, 3.16886, 5.987953], [0.046353, 3.168521, 13.96604], [0.024237, 3.186742, 21.881738], [1.20145, 1.711548, 23.630379], [1.262907, 1.655976, 31.967142], [1.269402, 1.650621, 40.244756], [4.172721, 1.277636, 24.342523], [4.183907, 1.265024, 32.585749], [4.179013, 1.266888, 40.82775], [4.172455, 1.293945, 0.452387], [1.565187, 4.509853, 23.612163], [1.658093, 4.576976, 31.967142], [1.65294, 4.575192, 40.215794], [4.562698, 4.192857, 24.307721], [4.579093, 4.186024, 32.585749], [4.565749, 4.196107, 40.824428], [4.555553, 4.191549, 0.46735], [0.412226, -0.13863, 26.072119], [0.408016, 0.047808, 34.342408], [0.400013, -0.143043, 42.604672], [2.53452, 3.080098, 26.074476], [2.512984, 2.968808, 34.342408], [2.542929, 3.084961, 42.603356], [1.279454, 1.644678, 28.432449], [1.262907, 1.655976, 36.717674], [1.257211, 1.670374, 44.935639], [4.190285, 1.276847, 27.865283], [4.183907, 1.265024, 36.099068], [4.194477, 1.289568, 44.398541], [1.64268, 4.569065, 28.462072], [1.658093, 4.576976, 36.717674], [1.647156, 4.57174, 44.978544], [4.545926, 4.223509, 27.822269], [4.579093, 4.186024, 36.099068], [4.552432, 4.211522, 44.35305], [5.404085, 5.654709, 21.993741], [5.45343, 5.719742, 30.205365], [5.433984, 5.794192, 38.474333], [5.461448, 5.676578, 46.73134], [3.330536, 2.992592, 30.208803], [3.329016, 2.873192, 38.474333], [3.318021, 3.089661, 46.736154], [-0.020175, 0.072963, 24.006974], [0.0, 0.0, 32.276446], [-0.008974, 0.029823, 40.541121], [2.915461, 2.899184, 23.993148], [2.921, 2.921, 32.276446], [2.923084, 2.908065, 40.527115], [2.899201, 2.869284, -0.037517], [0.003129, 0.042535, 28.141993], [0.0, 0.0, 36.408371], [-0.011211, 0.045521, 44.692881], [2.918722, 2.895315, 28.144446], [2.921, 2.921, 36.408371], [2.917769, 2.881708, 44.652935], [2.96656, 5.672653, 26.115209], [2.961303, 5.765881, 34.342408], [2.922878, 5.666116, 42.602177], [5.794946, 3.071107, 26.062764], [5.801697, 2.844881, 34.342408], [5.796873, 3.054898, 42.611617], [2.851012, -0.009684, 21.87196], [2.87708, -0.033992, 30.203235], [2.880697, 0.076119, 38.474333], [2.888969, -0.149283, 46.730649], [0.030187, 3.060342, 30.216643], [0.040303, 2.997119, 38.474333], [0.031909, 3.092568, 46.71707]]}}, "run_times": ["r²SCAN relaxation of a strained layer in the DFT code, 4 runs (20 atoms): 22 to 47 s each on 16 vCPUs (AMD EPYC).", "r²SCAN bands and permittivity of a strained layer in the DFT code, 2 runs (20 atoms): 64 to 67 s each on 16 vCPUs (AMD EPYC).", "r²SCAN, HSE06, dielectric-dependent hybrid and spin–orbit levels of a strained layer in the DFT code, 2 runs (20 atoms): 110 to 140 s each on 16 vCPUs (AMD EPYC).", "r²SCAN relaxation of the superlattice (120 atoms): 432 s on 16 vCPUs (Intel Xeon)."]}